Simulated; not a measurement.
{"formula": "UBrClF", "space_group": "R3m", "property": "magnetic ground state among collinear orders", "method": {"name": "r²SCAN+rVV10", "program": "dft", "known_error": "On compounds of Ce, Yb and the actinides in our tests, it told rightly whether a magnet has a net moment or is an antiferromagnet in 29 of 41, and gave moments to 30 of 43 that have no magnetic order. Its competing phases and elements may have used any of our builds. Put on one zero, their energies agreed within 0.13 meV per atom in nine of ten, but about one magnetic run in fifty ended in another state."}, "notes": ["The moments are spins alone, and a site's is that within a sphere whose radius is about 0.4 of its atom's shortest bond.", "The values with spin–orbit coupling rest on a further run, with no atom moved and the spins started along c. All the others leave it out. A small change in an actinide's spin doesn't show that the coupling matters little.", "A partly filled 5f shell has several states in r²SCAN, and a calculation can end in one that is up to 0.1 eV per atom above the lowest, with another gap and another ranking of the magnetic orders.", "The moments on uranium are the spins alone, without the orbital moment, which opposes the spin and is usually as large or larger. The real moments on uranium, and their order, may be quite different, or they may vanish.", "r²SCAN puts the filled 5f levels of uranium too high and the empty ones too low, so the real gap may be much wider than r²SCAN's, as it was by 1.5 to 2 eV in our tests of three dioxides.", "With spin–orbit coupling a gap in r²SCAN+rVV10 is usually too narrow, so it needn't be nearer the real one than the gap without.", "The nearest spins form triangles, whose three spins can't all be opposed. So a non-collinear order, which this search leaves out, may be lower."], "caution": "Some of these results are doubtful; see the notes after them.", "structure": {"cell": {"a": 4.16, "c": 19.879}, "sites": [["U", "3a", 0, 0, 0], ["Br", "3a", 0, 0, 0.432], ["Cl", "3a", 0, 0, 0.2464], ["F", "3a", 0, 0, 0.6659]], "relaxed_in": "r²SCAN+rVV10", "starting_structure": "a calculated one from the Alexandria database"}, "values": {"magnetic_order": "antiferromagnetic", "kind_of_order_is_decided_in_this_method": true, "net_moment_μB_per_formula_unit": 0.0, "site_moments_μB": {"U": [2.49, -2.49]}, "with_spin_orbit": {"sizes_of_spin_moments_μB": {"U": 2.38}}, "without_it_on_the_same_k_points": {"sizes_of_spin_moments_μB": {"U": 2.49}}, "list_of_orders_from_another_structure_or_filling": [{"order": "the ground state's order (spins opposed in 2/3 of the U–U pairs at 4.15 Å, 1/3 at 7.06 Å and 1/3 at 7.19 Å)", "energy_meV_per_magnetic_atom": -408}, {"order": "spins opposed in 2/3 of the U–U pairs at 4.15 Å, 2/3 at 7.06 Å and 1/3 at 7.19 Å", "energy_meV_per_magnetic_atom": -408}, {"order": "spins opposed in 2/3 of the U–U pairs at 4.15 Å, 1/3 at 7.06 Å and 2/3 at 7.19 Å", "energy_meV_per_magnetic_atom": -407}, {"order": "spins opposed in 2/3 of the U–U pairs at 4.15 Å, 2/3 at 7.06 Å and 2/3 at 7.19 Å", "energy_meV_per_magnetic_atom": -407}, {"order": "parallel spins", "energy_meV_per_magnetic_atom": 0}]}, "ground_state": {"method": "r²SCAN+rVV10", "program": "dft", "energy_above_hull_meV_per_atom": 19}, "notes_on_the_results": {"notes": ["By their coarse meshes of k-points, the list's energies can be several meV off.", "Spins are opposed in 2/3 of the U–U pairs at 4.16 Å. The spins form (110) layers 2.1 Å apart, two up and two down.", "This is the lowest state found from 15 collinear starts. The list's distances and energies, per U, are from rougher runs with fewer k-points, on the structure to which parallel spins first relaxed. With the two compared states relaxed and with the full k-points, this state lies 1.2 meV per U below parallel spins. The list leaves out further states, from +0.9 up. In the list, the state at 0 is a metal.", "Parallel spins gain 405 meV per U on leaving the crystal's symmetry, under which the electrons share a degenerate level's orbitals equally. That comes from filling some of those orbitals rather than others, together with the distortion, and mostly from the filling if the atoms hardly move. The comparison of the orders allows for it.", "Spin–orbit coupling, which the search of orders leaves out, splits an f shell's levels by itself, so the real crystal may gain nothing by distorting.", "The list is from before parallel spins gained 405 meV per U, so its differences hold much of that gain, and aren't couplings of the spins."]}}